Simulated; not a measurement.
{"film": "amorphous SiBCN with 8% H", "guest": "Ti", "charge": "+1", "method": "Plane-wave PAW DFT in our DFT code, at Γ, in fixed periodic cells with one added atom of the guest. Many starts were proposed by a learned potential, and r²SCAN found every structure here, with a cutoff of 330 eV, coarse grids and a held total spin. Energies are single points at those structures, with a free spin and the program's search for lower electronic states, in r²SCAN, r²SCAN+rVV10 and PBEsol at 570 eV, and in HSE06 and DD-PBE0 at 510 eV. (The cutoffs are smooth, and the program's warnings quote their upper ends, 10% higher.) Another method may prefer another site, spin or path than r²SCAN's. DD-PBE0 is PBE0 with 1/ε∞ of exact exchange, here 0.27. A full shell with a wide gap was tested for a magnetic state only in r²SCAN. There is no spin–orbit coupling, and no thermal or zero-point term. A cell's highest filled and lowest empty Kohn–Sham levels are given where they lie at the guest, shifted for its images, which can put them outside the gap.", "cells": "The film is modelled by 5 periodic cells, with no surface, which were chosen from 12 for a low energy and a wide gap. Each was built from chosen groups, with no dangling bond, by Wooten, Winer and Weaire's bond switching on our own rough springs, at a chosen 2.3 g/cm³, so its chemistry is assumed, and a deposited film has more defects. The learned potential PET-MAD-S 1.6 then relaxed each, with or without a brief anneal, and kept whichever of 20 or more local disturbances lowered it, and r²SCAN+rVV10 relaxed it to zero stress. This record uses 3 of them. Once relaxed, the first has a threefold Si, a twofold B and two threefold C, and the second a twofold N.", "check_against_measurements": "This film and charge haven't been checked. In the method's main check, which it missed, singly charged ions' barriers in SiO₂ and As₂Se₃ were about a quarter too low. Six looser comparisons were from 56% too low to 31% too high, and four disputed or doubtful measurements were missed by factors of 2 to 9.", "known_errors": "Cells' barriers scatter by a median 21% of their mean. A missed chain leaves a barrier too high, and a missed site too low. Searched twice as hard from another seed, 11 barriers under 2.8 eV moved by a mean of 7% (37% at worst). Higher ones are usually too high: 11 moved by a mean of 12% (39% at worst), mostly downwards. The RPA, at r²SCAN's structures, differed from 113 full shells' barriers by a mean of 4%, and VASP's r²SCAN from 14 barriers by 1%. In cells four times as large, 9 barriers at charge +1 moved by a mean of 1.4%, and 3 other saddles weren't found again. Real films have rarer and deeper traps, and other defects, than a few small cells do.", "film_alone": {"atoms_in_a_cell": {"Si": 28, "B": 24, "N": 54, "C": 8, "H": 10}, "density_g_per_cm3": 2.4, "r²SCAN_permittivity_at_Γ_as_a_median_of_three_cells": {"static": 6.78, "optical": 3.76}, "gap_at_Γ_eV": {"r²SCAN": 2.57, "r²SCAN+rVV10": 2.55, "PBEsol": 2.1, "HSE06": 3.32, "DD-PBE0": 4.23}, "flaws_summed_over_these_cells": {"Si with 3 bonds": 1, "Si with 5 bonds": 1, "B with 2 bonds": 1, "N with 4 bonds": 4, "C with 3 bonds": 2, "N with 2 bonds": 1, "B with 4 bonds": 2}}, "definitions": "A cell's barrier is the highest top on the lowest chain of hops found that takes the guest from its lowest site to a site at least 10 Å away, and counts from the lowest site. The search, in r²SCAN, pulled the guest from the low sites in many directions, ran elastic bands between some of them, converged the saddles that mattered, and relaxed to both sides of each. The other methods were run only at the first site and r²SCAN's one or two highest tops, so they can miss their own highest. It's that atom's own barrier, with no field and no other defect. The charge is the whole cell's, and the barrier has no correction for its images. The film's strain energy is that of its atoms as they stand, with the guest taken away, over the untouched film. Its lasting change compares the last site with the first, each emptied and relaxed. Two of the film's atoms count as bonded up to 0.33 Å over their covalent radii's sum, unless both are Si, Ge, B or P and they share two or more N, O or C neighbours. A bond is listed as broken or made only if their distance also changes by over 0.5 Å, and a metal's contacts with metals, Si or Ge aren't listed.", "this_charge's_mean_energy_over_the_stablest_at_mid-gap_eV": {"HSE06": 0.21}, "mean_barrier_eV": {"r²SCAN": 3.54, "r²SCAN+rVV10": 3.54, "PBEsol": 3.8, "HSE06": 3.58, "DD-PBE0": 3.59}, "methods_spread_percent_of_r²SCAN's": 7, "methods_agree_on_the_cells'_order": true, "rates": {"about": "log₁₀ of the rate a second of such a move, from each method's mean barrier, with an assumed prefactor of 10¹³ a second, no field, and the film and the charge unchanged. An error of 0.2 eV is 1.5 powers of ten at 400 °C.", "100 °C": {"r²SCAN": -34.8, "r²SCAN+rVV10": -34.8, "PBEsol": -38.3, "HSE06": -35.4, "DD-PBE0": -35.5, "r²SCAN's_slowest_and_fastest_cells": [-46.3, -28.4]}, "400 °C": {"r²SCAN": -13.5, "r²SCAN+rVV10": -13.5, "PBEsol": -15.5, "HSE06": -13.8, "DD-PBE0": -13.9, "r²SCAN's_slowest_and_fastest_cells": [-19.9, -10.0]}}, "by_cell": {"cell 1": {"search": "18 paths that a learned potential proposed, 849 pulls (314 of them drawing together atoms of the film that had lost a bond) and 18 bands met 331 sites and 75 converged saddles, in 42,984 force calls, of which the last 7,754 gained little or nothing. It had gone on from a lower site that was found after it first ended.", "barrier_eV": {"r²SCAN": 4.39, "r²SCAN+rVV10": 4.36, "PBEsol": 4.07, "HSE06": 4.34, "DD-PBE0": 4.38}, "r²SCAN": {"lowest_site": {"film's_bonds_changed": {"broken": {"Si–C": 3, "Si–N": 6, "B–C": 1, "N–H": 1}, "made": {"Si–N": 5, "Si–C": 2, "Si–Si": 1, "Si–H": 1, "B–N": 1, "C–N": 1}}, "neighbours_Å": "N 2.02, C 2.09, N 2.11, N 2.14", "cell's_moment_μB": 1.0, "guest's_Hirshfeld_moment_μB": 0.81, "highest_filled_level": {"over_the_film's_valence_edge_eV": 0.58, "share_on_the_guest": 0.67}, "lowest_empty_level": {"over_the_film's_valence_edge_eV": 1.78, "share_on_the_guest": 0.77}, "film's_strain_energy_eV": 2.65, "atoms_within_3.6_Å_of_the_guest_xyz": "N 1.70 0.94 0.57; C 0.51 -2.01 -0.25; N -2.11 0.02 -0.18; N -0.04 -0.29 2.12; H -2.09 -0.86 -0.71; B 1.19 -1.70 -1.44; Si 1.71 0.09 2.04; B -2.72 1.11 -0.98; N 1.98 1.42 -2.07; Si 2.95 1.13 -0.55; Si -0.96 -1.71 2.59; B -0.05 0.73 3.22; N 1.89 -1.28 -2.56; N -2.49 -1.60 1.90"}, "highest_top": {"distance_from_the_lowest_site_Å": 4.2, "film's_bonds_changed_since_then": {"broken": {"Si–N": 2}, "made": {"Si–C": 1, "Si–N": 1, "B–C": 1}}, "neighbours_Å": "N 1.89, N 2.14, N 2.65, N 2.69", "guest's_Bader_charge_e": 1.8, "cell's_moment_μB": 1.0, "guest's_Hirshfeld_moment_μB": 1.08, "lowest_empty_level": {"over_the_film's_valence_edge_eV": 0.04, "share_on_the_guest": 0.75}, "film's_strain_energy_eV": 3.6, "atoms_within_3.6_Å_of_the_guest_xyz": "N -0.17 -1.51 1.12; N 2.10 -0.36 0.15; H 2.31 -0.51 -0.85; Si 1.57 -1.92 0.78; N -0.11 2.29 -1.33; N 0.61 0.34 -2.60; H -0.39 0.42 -2.77; B 1.07 1.65 -2.05; H -0.98 2.11 -1.84; N 1.28 -2.78 -0.69; B -1.00 -2.76 1.44; H -1.13 1.68 2.95"}, "hops": [{"top_eV": 1.47, "neighbours_at_the_top_Å": "N 1.96, N 2.08, N 2.17, C 2.37", "next_site_eV": 0.66, "neighbours_there_Å": "N 2.06, N 2.11, N 2.15, N 2.18", "guest_moves_Å": 1.7, "film's_largest_move_Å": 1.6, "lesser_sites_passed": 2}, {"top_eV": 1.66, "neighbours_at_the_top_Å": "N 1.83, N 1.95, N 2.33", "next_site_eV": 0.73, "neighbours_there_Å": "N 1.84, N 1.99, N 2.15, N 2.70", "guest_moves_Å": 2.4, "film's_largest_move_Å": 1.6, "lesser_sites_passed": 1}, {"top_eV": 4.07, "neighbours_at_the_top_Å": "N 1.93, N 2.15, N 2.49, N 2.50", "next_site_eV": 1.88, "neighbours_there_Å": "N 2.13, N 2.17, N 2.21, N 2.23, B 2.26, N 2.83", "guest_moves_Å": 2.4, "film's_largest_move_Å": 1.4, "lesser_sites_passed": 1}, {"top_eV": 4.39, "neighbours_at_the_top_Å": "N 1.89, N 2.14, N 2.65, N 2.69", "next_site_eV": 1.37, "neighbours_there_Å": "N 1.85, N 1.87, H 1.99, N 2.25", "guest_moves_Å": 4.1, "film's_largest_move_Å": 0.8, "lesser_sites_passed": 1}, {"top_eV": 3.92, "top_is": "the highest point of a pull or a band, as no saddle converged", "neighbours_at_the_top_Å": "N 1.81, H 2.13, N 2.14, B 2.19, B 2.38, N 2.40, N 2.71", "next_site_eV": 2.39, "neighbours_there_Å": "N 1.95, N 2.12, B 2.20, N 2.23, N 2.32, N 2.50, N 2.65", "guest_moves_Å": 2.0, "film's_largest_move_Å": 1.4, "lesser_sites_passed": 1}, {"top_eV": 4.3, "neighbours_at_the_top_Å": "N 2.12, B 2.25, N 2.31, N 2.33, N 2.52, N 2.70", "next_site_eV": 3.38, "neighbours_there_Å": "N 2.16, C 2.27, N 2.28, B 2.33, B 2.39, N 2.42, N 2.42", "guest_moves_Å": 6.6, "film's_largest_move_Å": 0.6, "lesser_sites_passed": 4}], "film's_bonds_changed_at_the_end": {"broken": {"Si–N": 2, "Si–H": 1}, "made": {"Si–C": 1, "Si–N": 1, "N–H": 1}}, "lasting_change_in_the_film_eV": -2.18}}, "cell 2": {"search": "12 paths that a learned potential proposed, 731 pulls (189 of them drawing together atoms of the film that had lost a bond) and 18 bands met 224 sites and 81 converged saddles, in 30,272 force calls, of which the last 7,292 gained little or nothing.", "barrier_eV": {"r²SCAN": 3.07, "r²SCAN+rVV10": 3.06, "PBEsol": 3.28, "HSE06": 3.04, "DD-PBE0": 3.06}, "r²SCAN": {"lowest_site": {"film's_bonds_changed": {"broken": {"Si–N": 2, "B–C": 1, "B–N": 2, "N–H": 1}, "made": {"Si–N": 1, "B–N": 3, "B–H": 1}}, "neighbours_Å": "N 1.98, H 2.07, N 2.13, N 2.31, N 2.31", "guest's_Bader_charge_e": 1.87, "cell's_moment_μB": 1.0, "guest's_Hirshfeld_moment_μB": 0.95, "lowest_empty_level": {"over_the_film's_valence_edge_eV": 0.88, "share_on_the_guest": 0.72}, "film's_strain_energy_eV": 2.17, "atoms_within_3.6_Å_of_the_guest_xyz": "N -0.35 -1.78 0.79; H -0.25 1.80 0.99; N -1.45 1.18 -1.01; N 1.83 1.40 0.16; N 1.42 -0.73 -1.66; B 0.89 2.22 0.93; H 0.92 -0.81 -2.55; Si 2.28 0.83 -1.56; B 0.57 -2.82 0.33; Si -2.80 1.65 -0.02; N 2.04 -2.51 0.32; N 1.06 -0.05 3.13; B -1.94 0.55 2.70; N -2.83 1.04 1.62; Si -1.45 -2.40 2.00; Si 2.46 -2.26 -1.32"}, "highest_top": {"distance_from_the_lowest_site_Å": 9.0, "film's_bonds_changed_since_then": {"made": {"Si–N": 1}}, "neighbours_Å": "C 1.99, N 2.06, N 2.16, B 2.25, N 2.40, Si 2.46", "guest's_Bader_charge_e": 1.68, "cell's_moment_μB": 1.0, "guest's_Hirshfeld_moment_μB": 0.95, "highest_filled_level": {"over_the_film's_valence_edge_eV": -0.54, "share_on_the_guest": 0.63}, "lowest_empty_level": {"over_the_film's_valence_edge_eV": 0.72, "share_on_the_guest": 0.7}, "film's_strain_energy_eV": 1.8, "atoms_within_3.6_Å_of_the_guest_xyz": "C 0.76 -1.83 0.09; N -0.35 1.52 -1.35; N -1.01 -0.73 -1.76; B -1.48 0.64 -1.58; N 1.02 0.42 2.13; Si 0.66 -1.33 1.96; H 1.84 0.69 1.57; B 2.04 -1.68 -0.84; C -2.82 0.93 -0.91; B 0.63 1.81 -2.44; N -0.95 -1.82 2.34; B -1.71 -2.06 -1.70; Si 0.10 -1.52 -2.82; N 1.72 -1.68 -2.23; B -2.81 1.72 0.41; N 2.08 1.74 -2.15; Si -1.03 3.28 -1.01"}, "hops": [{"top_eV": 1.76, "neighbours_at_the_top_Å": "H 1.83, N 1.93, N 1.95, Si 2.68", "next_site_eV": 0.51, "neighbours_there_Å": "H 1.87, N 2.19, N 2.21, N 2.23, N 2.26, N 2.48, N 2.54, B 2.76", "guest_moves_Å": 3.3, "film's_largest_move_Å": 1.3, "lesser_sites_passed": 5}, {"top_eV": 2.19, "top_is": "the highest point of a pull or a band, as no saddle converged", "neighbours_at_the_top_Å": "N 2.04, N 2.21, N 2.42, N 2.51, B 2.54", "next_site_eV": 1.55, "neighbours_there_Å": "N 2.17, N 2.17, B 2.27, N 2.39, N 2.44, N 2.66", "guest_moves_Å": 1.9, "film's_largest_move_Å": 0.9, "lesser_sites_passed": 2}, {"top_eV": 2.74, "neighbours_at_the_top_Å": "N 2.14, N 2.27, N 2.31, B 2.37, H 2.40, N 2.44, N 2.46, N 2.52", "next_site_eV": 1.86, "neighbours_there_Å": "N 2.25, N 2.27, N 2.27, N 2.30, N 2.84", "guest_moves_Å": 1.9, "film's_largest_move_Å": 2.2, "lesser_sites_passed": 3}, {"top_eV": 3.02, "neighbours_at_the_top_Å": "N 2.06, N 2.15, N 2.58", "next_site_eV": 1.99, "neighbours_there_Å": "H 2.21, N 2.29, C 2.33, N 2.48, N 2.64", "guest_moves_Å": 3.6, "film's_largest_move_Å": 1.8, "lesser_sites_passed": 2}, {"top_eV": 2.54, "neighbours_at_the_top_Å": "H 1.93, N 2.29, C 2.38, N 2.40, N 2.59, Si 2.65, N 2.83, N 2.88", "next_site_eV": 0.53, "neighbours_there_Å": "C 2.11, N 2.13, N 2.14, C 2.16, N 2.23, B 2.29, N 2.51", "guest_moves_Å": 2.6, "film's_largest_move_Å": 2.0, "lesser_sites_passed": 2}, {"top_eV": 3.07, "neighbours_at_the_top_Å": "C 1.99, N 2.06, N 2.16, B 2.25, N 2.40, Si 2.46", "next_site_eV": 2.52, "neighbours_there_Å": "N 2.12, N 2.17, N 2.29, N 2.47", "guest_moves_Å": 4.3, "film's_largest_move_Å": 1.6, "lesser_sites_passed": 4}], "film's_bonds_changed_at_the_end": {"made": {"Si–N": 1}}, "lasting_change_in_the_film_eV": -0.01}}, "cell 3": {"search": "3 paths that a learned potential proposed, 654 pulls (244 of them drawing together atoms of the film that had lost a bond) and 18 bands met 275 sites and 60 converged saddles, in 28,296 force calls, of which the last 7,838 gained little or nothing.", "barrier_eV": {"r²SCAN": 3.15, "r²SCAN+rVV10": 3.2, "PBEsol": 4.05, "HSE06": 3.35, "DD-PBE0": 3.33}, "r²SCAN": {"lowest_site": {"film's_bonds_changed": {"broken": {"Si–N": 3, "B–C": 2}, "made": {"Si–N": 2, "Si–B": 1, "B–N": 2, "B–C": 1}}, "neighbours_Å": "N 2.08, N 2.23, N 2.29, C 2.42, B 2.50, N 2.54, N 2.56", "guest's_Bader_charge_e": 1.77, "cell's_moment_μB": 1.0, "guest's_Hirshfeld_moment_μB": 0.9, "highest_filled_level": {"over_the_film's_valence_edge_eV": -0.34, "share_on_the_guest": 0.7}, "lowest_empty_level": {"over_the_film's_valence_edge_eV": 0.89, "share_on_the_guest": 0.75}, "film's_strain_energy_eV": 1.66, "atoms_within_3.6_Å_of_the_guest_xyz": "N -0.20 0.00 -2.07; N 1.12 -1.77 -0.78; N 0.28 2.22 0.50; C 2.06 0.50 1.16; B 1.73 1.78 0.34; N -2.04 0.80 1.28; N -1.85 1.49 -0.94; B 0.36 -1.51 -2.12; Si -0.72 1.98 1.89; N -0.91 -2.55 1.12; Si -1.92 0.35 -2.28; Si -0.74 2.86 -0.80; B -2.75 1.52 0.22; Si 1.44 -0.02 2.85; Si 0.61 -3.16 0.25; B 0.45 0.59 -3.27; N 0.09 1.14 3.19; B 1.52 2.30 -2.17; N 0.60 -1.52 3.17; Si -1.00 -1.94 2.84"}, "highest_top": {"distance_from_the_lowest_site_Å": 6.8, "film's_bonds_changed_since_then": {"broken": {"B–N": 3}}, "neighbours_Å": "N 1.98, N 2.17, N 2.51", "guest's_Bader_charge_e": 1.45, "cell's_moment_μB": 1.0, "guest's_Hirshfeld_moment_μB": 1.76, "highest_filled_level": {"over_the_film's_valence_edge_eV": 0.35, "share_on_the_guest": 0.81}, "film's_strain_energy_eV": 2.39, "atoms_within_3.6_Å_of_the_guest_xyz": "N 1.00 1.60 0.63; N -1.27 1.34 1.15; B -0.17 2.34 0.84; N -1.86 0.38 -1.64; Si -2.53 1.00 -0.01; H 1.86 2.01 0.29; H 1.04 1.22 -2.70; N -1.17 -1.85 2.37; H -0.89 -3.16 -0.05; N 0.39 2.00 -2.63; N -3.30 -0.35 0.74; Si -1.23 1.61 -2.95"}, "hops": [{"top_eV": 2.98, "neighbours_at_the_top_Å": "N 1.86, N 1.89, N 2.55, N 2.62", "next_site_eV": 1.37, "neighbours_there_Å": "N 1.94, N 2.03, N 2.08, N 2.28", "guest_moves_Å": 5.5, "film's_largest_move_Å": 0.9, "lesser_sites_passed": 8}, {"top_eV": 2.9, "neighbours_at_the_top_Å": "N 2.16, N 2.18, N 2.40", "next_site_eV": 1.77, "neighbours_there_Å": "N 1.93, N 2.22, N 2.34, N 2.38, N 2.72, N 2.91", "guest_moves_Å": 2.8, "film's_largest_move_Å": 1.4, "lesser_sites_passed": 3}, {"top_eV": 2.05, "top_is": "the highest point of a pull or a band, as no saddle converged", "neighbours_at_the_top_Å": "N 1.91, N 1.95, N 2.54, N 2.57", "next_site_eV": 1.33, "neighbours_there_Å": "N 1.90, N 2.01, N 2.11, N 2.33", "guest_moves_Å": 2.8, "film's_largest_move_Å": 1.1, "lesser_sites_passed": 1}, {"top_eV": 2.9, "neighbours_at_the_top_Å": "N 1.85, N 2.05, N 2.70, N 2.73", "next_site_eV": 2.59, "neighbours_there_Å": "N 1.88, N 2.12, N 2.27, N 2.29", "guest_moves_Å": 1.9, "film's_largest_move_Å": 1.9, "lesser_sites_passed": 1}, {"top_eV": 3.15, "neighbours_at_the_top_Å": "N 1.98, N 2.17, N 2.51", "next_site_eV": 1.52, "neighbours_there_Å": "N 1.96, N 2.31, N 2.33, N 2.35, B 2.38, N 2.48, Si 2.62, N 2.79", "guest_moves_Å": 3.4, "film's_largest_move_Å": 1.3, "lesser_sites_passed": 1}, {"top_eV": 2.96, "neighbours_at_the_top_Å": "N 2.14, N 2.20, H 2.39, N 2.40, N 2.75", "next_site_eV": 2.73, "neighbours_there_Å": "N 2.22, H 2.26, N 2.38, N 2.39, N 2.65", "guest_moves_Å": 2.2, "film's_largest_move_Å": 1.0, "lesser_sites_passed": 1}], "film's_bonds_changed_at_the_end": {"broken": {"B–N": 1}}, "lasting_change_in_the_film_eV": 0.21}}}, "doubts": ["Some of these results are doubtful; see the notes after them."], "notes_on_the_results": {"doubts": ["At the lowest site in cell 1, the guest binds to or undoes a flaw of the cell's own (C with 3 bonds, N with 4 bonds, Si with 3 bonds, Si with 5 bonds), which may hold some of the charge, and may be rarer in a real film.", "At the lowest site in cell 2, the guest binds to or undoes a flaw of the cell's own (N with 2 bonds), which may hold some of the charge, and may be rarer in a real film.", "At the highest top in cell 3, in r²SCAN, r²SCAN+rVV10 and PBEsol, a hole lies in the film, or in a new bond between its anions.", "At the highest top in cell 3, in HSE06 and DD-PBE0, much of the spin lies in the film, away from the guest.", "At the highest top in cell 3, the program questions the state or energy in PBEsol (changed_orbitals).", "At the lowest site in cell 3, the guest binds to or undoes a flaw of the cell's own (N with 4 bonds), which may hold some of the charge, and may be rarer in a real film."]}, "run_times": ["further relaxations at one charge, in r²SCAN at the searches' cutoff, in our DFT code, 3 runs (125 atoms): 123 to 160 s each on one H100.", "a stretch of the search for hops, in r²SCAN at the searches' cutoff, in our DFT code, 12 runs (125 atoms): 918 to 4,232 s each on one H100.", "searches for saddles and their ends with a learned potential, and not DFT, 8 runs (125 atoms): 455 to 845 s each on one shared H100.", "saddles from proposed paths, in r²SCAN at the searches' cutoff, in our DFT code, 4 runs (125 atoms): 180 to 670 s each on one H100.", "relaxations of the film with the guest taken out, in r²SCAN at the searches' cutoff, in our DFT code, 4 runs (124 atoms): 270 to 442 s each on 4 vCPUs (AMD EPYC 9755).", "single points in r²SCAN, with the search for lower states, in our DFT code, 13 runs (124 to 125 atoms): 122 to 843 s each on 8 vCPUs (AMD EPYC 9755).", "bands that could complete a lower chain, in r²SCAN at the searches' cutoff, in our DFT code, 4 runs (125 atoms): 83 to 111 s each on one H100.", "single points in r²SCAN, then r²SCAN+rVV10, then PBEsol, with the search for lower states, in our DFT code, 9 runs (125 atoms): 225 to 426 s each on 8 vCPUs (AMD EPYC 9755).", "single points in HSE06, then DD-PBE0, with the search for lower states, in our DFT code, 9 runs (125 atoms): 33 to 60 s each on one H100."]}